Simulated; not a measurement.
{"formula": "AgCdAlTe3", "space_group": "Cm", "property": "point defect", "of": {"defect": "Si on Al's site"}, "method": {"name": "r²SCAN+rVV10 supercell at one k-point, searched from several starting structures in PBEsol, corrected for its size, and set against HSE06's band edges", "program": "VASP 6.6.1, with our DFT code for the band edges and the permittivity, and pydefect 0.10.1 for the correction"}, "notes": ["Charges from +1 to −1 were calculated, in a supercell of 48 atoms whose images lie 10.9 Å apart. There, at one mean-value k-point, away from Γ, VASP relaxed eleven defect structures with PBEsol, and then, with r²SCAN+rVV10, the best at each charge that the defect held. A relaxation stops, often at its first step in the second functional, once it is predicted to gain under 4 meV more in the first or 8 meV in the second, and that gain is counted. One that runs out of steps may have up to 50 meV left. The size correction (after Kumagai and Oba) uses a static permittivity of 9.8 to 10.3 by axis.", "Only the nearest neighbours are listed, so longer bonds may be left out.", "The remaining notes are on the crystal's structure and ground state.", "r²SCAN+rVV10 puts Cu's and Ag's filled d levels too high, so such a compound's gap is typically 0.6 to 1.1 eV too narrow, and can close."], "caution": "Some of these results are doubtful; see the notes after them.", "values": {"host_band_gap_eV": 1.32, "stable_charges": [1, 0, -1], "transition_levels": [{"charges": "+1/0", "above_valence_band_eV": 0.78, "below_conduction_band_eV": 0.54}, {"charges": "0/-1", "above_valence_band_eV": 1.13, "below_conduction_band_eV": 0.2}], "formation_energy_with_fermi_level_at_valence_band_top_eV": {"+1": 0.23, "0": 1.01, "-1": 2.14}, "formation_energy_with_fermi_level_in_mid_gap_eV": 0.89, "growth_for_these_energies": {"favours_the_defect": "most", "chemical_potentials_from_elements_at_0_K_eV": {"Si": 0.0, "Al": -1.23}, "in_equilibrium_with": ["the phases into which the crystal would decompose, in its place", "solid AgAlTe₂ from the Materials Project", "solid Ag₂Te from the Materials Project", "solid Si₂Te₃ from our own calculations"]}, "unpaired_electrons": {"+1": 0, "0": 1, "-1": 0}, "capture_of_a_carrier": {"charge_before": 0, "captures": "hole", "zero_phonon_line_eV": 0.78, "relaxation_energy_eV": 0.37, "mean_phonon_energy_meV": 19, "huang_rhys_factor": 18.9, "classical_barrier_to_nonradiative_capture_eV": 0.12, "emission_peak_if_radiative_eV": 0.42, "emission_width_at_300_K_eV": 0.33}}, "structure": {"cell": {"a": 14.828, "b": 4.427, "c": 6.434, "beta": 115.74}, "sites": [["Ag", "2a", 0, 0, 0], ["Cd", "2a", 0.3283, 0, 0.3257], ["Al", "2a", 0.6595, 0, 0.6421], ["Te", "2a", 0.1602, 0, 0.8833], ["Te", "2a", 0.5014, 0, 0.2558], ["Te", "2a", 0.8242, 0, 0.5899]], "relaxed_in": "r²SCAN+rVV10", "starting_structure": "a calculated one, made by putting other elements into a structure from the Materials Project or the Crystallography Open Database and relaxing it with the learned potential PET-OMat"}, "ground_state": {"method": "r²SCAN+rVV10", "program": "our DFT code", "energy_above_hull_meV_per_atom": 20, "magnetic_order": "none"}, "notes_on_the_results": {"notes": ["Aligned by the mean electrostatic potential, HSE06's valence-band top lies 0.30 eV below r²SCAN+rVV10's, and its conduction-band bottom 0.12 eV above r²SCAN+rVV10's, whose gap is 0.90 eV with the supercell's settings. These values leave out spin–orbit coupling, which narrows the ground state's gap by 0.07 eV. Unless it is said below, a deep level stays put while those edges move, so its depth changes by that edge's shift.", "At a charge of +1, it has 4 Te at 2.51 to 2.63 Å, where Al had 4 Te at 2.57 to 2.70 Å. At a charge of 0, with one unpaired electron and 66% of the atoms' spin on one Si and two Te, it has 4 Te at 2.56 to 2.77 Å, where Al had 4 Te at 2.57 to 2.70 Å. At a charge of −1, it has 4 Te at 2.66 to 2.89 Å, where Al had 4 Te at 2.57 to 2.70 Å, and lies 0.4 Å off the site.", "These energies put the crystal 20 meV per atom above its competing phases of other formulas, which is within the functional's error, so it is taken as level with them, which narrows the chemical potentials' range or fixes them.", "At a charge of 0 the defect can capture a hole from the valence-band top, which frees 0.78 eV. The atoms then move, by 4.9 amu^½ Å in mass-weighted distance, and give 0.37 eV to phonons, so the emission peaks at 0.42 eV. Of that relaxation, 0.05 eV is the correction for the cell's size, mostly for the ions' polarisation beyond it. The motion and its forces are only those within the cell. By the forces that set off that motion, the phonons' mean energy is 19 meV, and so the Huang–Rhys factor is 19. That makes the band 0.20 eV wide at half its height in the cold, and 0.33 eV at 300 K. The two states' parabolas cross 0.12 eV up, which is the classical barrier to capture without light. Any error in HSE06's gap passes into these energies. Stiff modes rule the phonons' mean energy, so the Huang–Rhys factor is a lower bound. In our tests in GaN, this method's emission peaks were 0.15 to 0.9 eV too low.", "These further numbers aren't settled. At a charge of 0 the search for a trapped electron found one that is bound by 0.64 eV, but only 24% of it lies on its leading atom. The distortion that traps the electron costs 0.39 eV, so that its light would peak at 0.29 eV."], "on_the_method": {"known_error": "Twenty donors' levels were 0.15 eV from measured ones on average, but the seven deeper than 0.1 eV were 0.4 off and the worst 1.4; formation energies were 0.5 eV off for Schottky and Frenkel pairs, nearly all in halides, and a like calculation of neutral oxygen vacancies was 0.8 eV off."}}, "run_times": {"this_property": ["Our DFT code, r²SCAN single point, 2 runs (6 atoms): 5 s (48 k-points) and 29 s (192 k-points) on 4 vCPUs.", "Our DFT code, r²SCAN single point with band energies (6 atoms, 135 k-points, bands at 164 k-points): 17 s on 16 vCPUs (Intel Xeon).", "Our DFT code, r²SCAN single point with band energies (6 atoms, 135 k-points, bands at 21 k-points): 22 s on 4 vCPUs (Intel Xeon Platinum 8488C).", "Our DFT code, HSE06 single point with band energies (6 atoms, 72 k-points, bands at 2 k-points): 77 s on 16 vCPUs (AMD EPYC).", "Our DFT code, HSE06 single point (6 atoms, 72 k-points): 59 s on 16 vCPUs (AMD EPYC).", "Our DFT code, r²SCAN single point with band energies (6 atoms, 135 k-points, bands at 4 k-points): 14 s on 4 vCPUs (AMD EPYC).", "Our DFT code, r²SCAN DFPT Γ-point phonons, permittivity and Born charges with their ground state (6 atoms, 135 k-points, further k-points of its own for the field's response): 66 s on 16 vCPUs (AMD EPYC).", "pydefect, finite-size charge corrections, 17 runs: 2 to 4 s each on 4 vCPUs, summing to 48 s.", "Its runs, timed or not, include those on the perfect crystal, and any on an element, but not those behind its hull of competing phases."]}}